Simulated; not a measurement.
{"formula": "Hf5Ga", "space_group": "Cmmm", "property": "optical response and colour of a metal", "method": {"name": "r²SCAN", "program": "dft", "known_error": "In our tests on 21 metals, its reflectance near 633 nm missed the measured one by 4 percentage points in the median, but by 19 to 28 in copper, TiN and AuAl₂, and in an earlier test by 38 in VN."}, "notes": ["The spectrum is that of independent particles, without local fields or spin–orbit coupling. The free electrons' damping isn't calculated, but taken as 0.1 eV. The transitions between bands are smeared by 0.1 eV, and their lifetimes, which would smooth peaks and dips, are left out.", "A reflectance is a flat surface's at normal incidence, and the colour is that of its mirror reflection in daylight. They and ε are means over polarisations. The film is free-standing and has that mean ε, and the sunlight is AM1.5G. The sphere is far smaller than the wavelength, and a value for a range is a mean over photon energy.", "The lowest plasmon is taken as the first energy at which ε₁ rises through zero with an ε₂ under 2, or under 5 if that zero is sharp. The strongest peak of energy loss can lie far higher. Over 8 eV ε₁ often grazes zero, so the plasmon can be many eV wide, and another zero could have counted. Its energy hasn't been tested against measurement."], "values": {"unscreened_plasma_energy_of_free_electrons_eV": 3.22, "least_unscreened_plasma_energy_over_polarisations_eV": 3.05, "polarisation_of_plasmon_and_onset": "none, as they are those of the mean ε", "lowest_plasmon_eV": 16.84, "interband_onset_eV": null, "reflectance_percent": {"450 nm": 50, "550 nm": 53, "633 nm": 60, "650 nm": 61}, "permittivity_at_633_nm": {"ε1": -5.5, "ε2": 21}, "interband_ε2": {"0.5 eV": 70, "0.75 eV": 54, "1 eV": 47, "1.25 eV": 41, "1.5 eV": 31, "2 eV": 20, "3 eV": 15, "5 eV": 10}, "plasmonic_quality_−ε1/ε2_at_633_nm": 0.26, "colour_CIELAB": {"L*": 79, "a*": 3, "b*": 4, "C*": 6}, "sunlight_absorbed_by_an_opaque_piece_percent": 40, "daylight_through_a_10_nm_film_percent": 25, "width_of_hyperbolic_range_eV": 0.0, "absorption_of_a_small_sphere_in_water_um2_per_um3": {"400 to 700 nm": 15, "700 to 1350 nm": 4.2}, "mean_interband_ε2_from_800_to_2500_nm": 47}, "structure": {"cell": {"a": 4.349, "b": 13.277, "c": 4.311}, "sites": [["Hf", "2a", 0, 0, 0], ["Hf", "4i", 0, 0.3367, 0], ["Hf", "4j", 0, 0.1645, 0.5], ["Ga", "2c", 0.5, 0, 0.5]], "relaxed_in": "r²SCAN", "starting_structure": "a calculated one from the Alexandria database"}, "ground_state": {"method": "r²SCAN", "program": "dft", "energy_above_hull_meV_per_atom": 96, "magnetic_order": "none"}, "notes_on_the_results": {"notes": ["The free electrons' plasma energy is 3.22 eV (3.3 along a, 3.1 along b and 3.4 along c). The mean ε₁ first rises through zero at 0.71 eV, but with an ε₂ of 58 that is too damped to count as a plasmon. The lowest zero that is sharp, or has little loss, is the plasmon at 16.84 eV.", "The mean ε₂ of the transitions between bands is already over 1 at 0.3 eV, the lowest energy that is looked at, so no onset is given. A clear window, in which it stays under 1 just above the plasmon, is looked for only where the plasmon lies under 5 eV.", "At 633 nm, depending on the polarisation, it reflects 62% along a, 60% along b and 58% along c, a contrast of 4 points.", "The absorption of a small sphere of it in water has no strong, clear peak between 0.5 and 5 eV, but rises to 51 μm² per μm³ by 5 eV. The sphere's plasmon needs ε₁ near −3.5 and a small ε₂.", "From 0.63 eV to 1.35 eV, ε₁ is negative for one polarisation and positive for another, and that is the widest of several such stretches. But to count as hyperbolic it has to be larger in size than ε₂ in both, and no such range is 0.05 eV wide. Within that stretch it comes nearest at 1.20 eV, where ε is −3.2 + 43i along a, 5.7 + 42i along b and −6.1 + 43i along c."]}, "run_times": {"this_property": ["r²SCAN single point with independent-particle optics (6 atoms, 480 k-points, 240-point k-mesh for the optics, 135 bands, k·p interpolation between the k-points): 2.4 min on 4 vCPUs (Intel Xeon)."]}}